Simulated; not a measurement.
{"material": "amorphous SiO₂/largely crystalline HfO₂ with an oxide layer of 75% Sc and 25% Be", "family": "dipole layers between amorphous silica and largely crystalline hafnia", "design": {"dopant": "Be", "codopant": "Sc", "share": 75}, "added_cations_1e14_per_cm2": {"Be": 1.81, "Sc": 5.44}, "method": "Learned potentials made this structure. NEP89 quenched the two films, and PET-MAD relaxed them, and then, with every mass set to 25 u, melted the middle of the stack at 5000 K, held it at 3200 K for 4.5 ps, cooled it to 1400 K in 9 ps and then to 100 K, and relaxed it. r²SCAN at 500 eV (PAW, Γ point, dipole correction) then relaxed it for up to 12 steps, towards 0.12 eV/Å. Atoms tagged 0 stayed where the potentials put them, and those tagged 2 moved as one body. The undoped stacks' and crystalline oxides' values were calculated beforehand in the DFT code, with the same PAW files. A threshold shift is the vacuum step of a blank, which is the same stack with a layer of HfO₂, less this stack's.", "check_against_measurements": "This method missed its check: for six elements, differences between mean shifts were 0.32 V off, where 0.25 was allowed and predicting no change gives 0.44. That supports a large change's direction, and not its size. The other quantities are unchecked. No measured shift was compared for Be. Measured with Sc alone, in other stacks: −0.05 V for a whole film of its oxide, with fixed charge taken out (Adachi et al., ECS Transactions 11(4), 157, 2007).", "limits": "There is no silicon channel, gate metal or fixed charge, and the layer was put at the interface by hand. The potentials have no explicit long-range electrostatics. PET-MAD's energies favour large dipoles more than r²SCAN's do, so it probably exaggerates differences between layers. The slab's free faces can set its gap. The melt's height is fixed by an assumed volume for each oxide, which the added thickness mostly repeats.", "note": "This is one small glass. Its step scatters from glass to glass by 0.6 to 1.2 V, depending on the layer, so only the mean of many is a prediction. A state's shares are as the DFT code divides it among the atoms, and another division would give other shares.", "zero_of_the_shifts": "The blank only adds HfO₂ to HfO₂, which should shift nothing, yet its vacuum step lies 0.26 ± 0.05 V from that of the stack with no layer, for an unknown cause. So the zero of these shifts is unsure by about that much, and those from the blank were mostly more negative than the measured ones. This layer's mean shift is negative from the blank and positive from the stack with no layer, so the calculation doesn't show which way it moves a threshold.", "threshold_shift_of_all_cells_V": {"mean": -0.103, "standard_error": 0.061, "cells": 128, "mean_from_the_stack_with_no_layer": 0.162}, "r2SCAN": {"vacuum_step_hafnia_less_silica_eV": -1.706, "slab_gap_eV": 4.075, "highest_filled_state_shares": {"O": 0.96, "Si": 0.01, "Hf": 0.02, "Sc": 0.02, "Be": 0.0}, "lowest_empty_state_shares": {"O": 0.43, "Si": 0.0, "Hf": 0.54, "Sc": 0.02, "Be": 0.0}, "threshold_shift_V": -0.238, "largest_force_left_eV_per_angstrom": 0.088, "dopants": {"Be": {"effective_coordination_number": 3.4, "oxygen_bond_angstrom": 1.586, "share_of_its_oxygens_on_Si": 0.0, "share_of_its_oxygens_on_Hf": 1.0}, "Sc": {"effective_coordination_number": 4.48, "oxygen_bond_angstrom": 2.054, "share_of_its_oxygens_on_Si": 0.42, "share_of_its_oxygens_on_Hf": 0.62}}, "Si_O_Si_bridges": 42, "oxygens_on_one_Si": 12, "O_O_bonds": 0}, "structure_from_the_learned_potentials": {"cell_angstrom": [10.5, 10.5, 28.0], "elements": "O O O O O Si Si O Si Si Si Si O O O O O O Si O O O Si O Si Si O Si Si O O O O O O Si O O O O Si O O O O Si Si Si O O O Si Si Si O O O O O O O Si O O O Si O O Si Si O O Hf Hf O Hf Hf O Hf O O O O O Hf O O O O Hf O O Hf Hf Hf Hf Hf O Hf O O Hf Hf O O O O O O O O Hf O O Hf O Hf O O O O O Hf O O Hf O O O O O Hf O O O O Hf O Hf O O O Hf O O Sc Sc O Sc O O Be Sc O Sc Sc O O O O Be O O", "tags": "1110001010101101001111000100110001011100111010110101001111011100011100002121211222111211111221211111222121112222222222212111111221222111211212221111111111111111111", "positions_angstrom": [[7.259, 0.533, 9.673], [10.06, 6.571, 10.512], [6.548, 8.079, 16.113], [3.056, 2.138, 5.127], [9.836, 2.84, 7.42], [6.588, 8.017, 8.377], [7.683, 5.478, 13.375], [6.633, 6.939, 7.172], [2.57, 8.256, 9.093], [5.746, 5.693, 6.684], [3.404, 5.068, 11.489], [9.728, 3.36, 5.865], [9.282, 9.36, 10.217], [2.031, 1.985, 11.497], [7.892, 8.933, 8.222], [3.908, 3.571, 11.122], [4.562, 0.267, 6.294], [6.863, 2.815, 7.36], [5.977, 6.834, 11.312], [2.161, 6.037, 15.164], [7.1, 1.876, 11.892], [6.484, 7.329, 9.833], [1.737, 2.535, 5.961], [1.404, 1.349, 7.037], [3.181, 6.99, 6.54], [0.582, 5.387, 9.99], [0.522, 5.616, 8.369], [4.098, 9.515, 7.161], [10.376, 8.173, 10.356], [2.436, 7.51, 13.075], [2.936, 9.624, 8.313], [5.341, 8.984, 8.05], [10.031, 4.957, 5.991], [0.939, 8.239, 9.132], [1.696, 6.51, 6.139], [0.537, 2.39, 10.931], [2.945, 8.424, 10.665], [2.126, 8.625, 15.514], [3.284, 7.019, 8.175], [5.412, 4.876, 8.046], [3.673, 2.094, 11.756], [0.454, 1.571, 9.55], [4.534, 6.121, 11.11], [1.871, 3.975, 6.729], [3.167, 4.915, 13.084], [6.883, 3.196, 5.765], [2.797, 7.447, 14.644], [2.419, 4.579, 14.469], [3.531, 8.483, 6.038], [1.035, 3.795, 14.191], [0.426, 2.668, 5.005], [2.157, 8.72, 12.063], [5.512, 3.273, 8.16], [0.095, 1.511, 7.992], [0.145, 3.918, 10.54], [6.956, 5.67, 11.926], [10.182, 1.798, 12.168], [2.079, 5.543, 10.632], [6.562, 4.777, 5.636], [4.743, 1.075, 11.061], [0.5, 8.596, 11.825], [8.478, 10.167, 9.021], [9.449, 0.382, 7.895], [4.343, 6.039, 5.96], [8.344, 2.953, 5.157], [6.283, 1.531, 10.572], [5.879, 2.785, 9.629], [5.873, 8.081, 12.317], [0.892, 5.282, 6.831], [4.426, 1.811, 5.918], [4.299, 2.592, 7.341], [5.72, 2.302, 5.07], [7.498, 1.898, 22.565], [0.52, 0.933, 18.929], [2.245, 0.755, 22.984], [1.972, 8.82, 17.46], [3.998, 1.905, 22.565], [6.614, 4.972, 17.186], [4.154, 6.689, 19.144], [2.242, 6.008, 22.992], [0.495, 3.158, 20.986], [9.245, 8.448, 22.934], [2.423, 10.099, 12.781], [8.79, 2.021, 15.25], [3.823, 1.249, 19.053], [5.75, 0.754, 22.988], [3.346, 3.779, 15.585], [7.211, 2.719, 17.902], [0.406, 10.063, 17.402], [7.344, 5.913, 18.905], [10.214, 0.077, 14.272], [0.493, 5.684, 21.178], [3.993, 7.158, 22.562], [4.064, 1.689, 15.359], [9.246, 9.816, 21.456], [5.519, 9.659, 17.164], [10.221, 5.723, 17.724], [7.489, 10.421, 17.165], [7.419, 3.664, 15.703], [8.239, 3.962, 13.682], [9.243, 6.006, 22.995], [0.494, 1.901, 22.565], [5.747, 9.819, 21.459], [4.052, 5.771, 17.38], [5.745, 6.01, 22.992], [10.027, 1.834, 17.428], [6.016, 7.362, 18.959], [5.132, 10.309, 15.242], [7.498, 0.433, 21.167], [5.745, 3.197, 22.939], [9.246, 3.193, 22.948], [2.244, 9.822, 21.456], [2.242, 8.449, 22.928], [0.494, 8.41, 20.975], [7.496, 7.155, 22.564], [0.494, 0.436, 21.17], [9.245, 4.565, 21.473], [7.505, 3.156, 20.986], [5.741, 8.451, 22.934], [4.406, 7.489, 14.78], [3.996, 8.41, 20.976], [9.28, 4.557, 16.275], [9.332, 0.14, 16.181], [2.573, 5.16, 19.373], [6.574, 5.402, 14.639], [2.942, 4.077, 17.772], [2.245, 10.215, 19.293], [7.5, 8.405, 20.978], [3.994, 5.683, 21.179], [3.658, 1.902, 13.382], [3.999, 0.436, 21.172], [5.745, 4.571, 21.47], [2.247, 3.196, 22.94], [5.704, 4.757, 19.422], [9.212, 5.058, 19.295], [9.239, 0.186, 19.449], [0.493, 7.157, 22.562], [7.748, 9.962, 13.633], [0.122, 3.034, 15.847], [9.244, 0.75, 22.986], [5.655, 0.111, 19.144], [7.497, 5.682, 21.178], [2.242, 4.569, 21.469], [3.997, 3.158, 20.983], [1.057, 4.256, 17.151], [9.3, 8.705, 13.698], [1.373, 1.078, 13.532], [8.577, 6.827, 13.602], [5.472, 6.307, 16.009], [9.163, 8.66, 15.705], [2.12, 2.3, 18.737], [5.982, 3.661, 18.168], [7.523, 1.094, 18.908], [3.856, 0.48, 17.201], [8.445, 1.517, 13.21], [6.025, 8.927, 14.049], [4.574, 2.875, 18.056], [5.817, 2.552, 15.371], [1.773, 1.605, 15.44], [3.926, 8.378, 17.933], [8.095, 7.896, 16.471], [8.543, 6.929, 17.574], [1.077, 7.182, 17.924]]}, "structure_after_r2SCAN": {"cell_angstrom": [10.5, 10.5, 28.0], "elements": "O O O O O Si Si O Si Si Si Si O O O O O O Si O O O Si O Si Si O Si Si O O O O O O Si O O O O Si O O O O Si Si Si O O O Si Si Si O O O O O O O Si O O O Si O O Si Si O O Hf Hf O Hf Hf O Hf O O O O O Hf O O O O Hf O O Hf Hf Hf Hf Hf O Hf O O Hf Hf O O O O O O O O Hf O O Hf O Hf O O O O O Hf O O Hf O O O O O Hf O O O O Hf O Hf O O O Hf O O Sc Sc O Sc O O Be Sc O Sc Sc O O O O Be O O", "tags": "1110001010101101001111000100110001011100111010110101001111011100011100002121211222111211111221211111222121112222222222212111111221222111211212221111111111111111111", "positions_angstrom": [[7.311, 0.546, 9.692], [10.126, 6.61, 10.551], [6.834, 8.357, 15.968], [3.056, 2.138, 5.127], [9.836, 2.84, 7.42], [6.588, 8.017, 8.377], [7.894, 5.661, 13.298], [6.633, 6.939, 7.172], [2.597, 8.256, 9.083], [5.746, 5.693, 6.684], [3.517, 5.188, 11.415], [9.728, 3.36, 5.865], [9.319, 9.365, 10.215], [2.152, 2.097, 11.408], [7.892, 8.933, 8.222], [3.999, 3.688, 11.03], [4.562, 0.267, 6.294], [6.863, 2.815, 7.36], [6.075, 6.926, 11.291], [2.422, 6.243, 15.136], [7.203, 2.003, 11.857], [6.597, 7.348, 9.817], [1.737, 2.535, 5.961], [1.404, 1.349, 7.037], [3.181, 6.99, 6.54], [0.645, 5.446, 9.987], [0.522, 5.616, 8.369], [4.098, 9.515, 7.161], [10.432, 8.204, 10.365], [2.588, 7.673, 13.051], [2.936, 9.624, 8.313], [5.341, 8.984, 8.05], [10.031, 4.957, 5.991], [0.972, 8.237, 9.13], [1.696, 6.51, 6.139], [0.64, 2.458, 10.879], [3.022, 8.465, 10.627], [2.426, 8.867, 15.446], [3.284, 7.019, 8.175], [5.412, 4.876, 8.046], [3.785, 2.216, 11.675], [0.486, 1.588, 9.542], [4.635, 6.241, 11.025], [1.871, 3.975, 6.729], [3.403, 5.09, 13.025], [6.883, 3.196, 5.765], [3.045, 7.652, 14.59], [2.655, 4.791, 14.409], [3.531, 8.483, 6.038], [1.261, 4.038, 14.12], [0.426, 2.668, 5.005], [2.268, 8.842, 12.012], [5.512, 3.273, 8.16], [0.095, 1.511, 7.992], [0.23, 3.972, 10.506], [7.067, 5.788, 11.906], [10.326, 1.909, 12.152], [2.151, 5.632, 10.609], [6.562, 4.777, 5.636], [4.837, 1.142, 11.045], [0.606, 8.689, 11.798], [8.495, 10.156, 9.02], [9.449, 0.382, 7.895], [4.343, 6.039, 5.96], [8.344, 2.953, 5.157], [6.377, 1.59, 10.564], [5.945, 2.824, 9.619], [5.987, 8.213, 12.238], [0.892, 5.282, 6.831], [4.426, 1.811, 5.918], [4.299, 2.592, 7.341], [5.72, 2.302, 5.07], [7.863, 2.263, 22.448], [0.871, 1.226, 18.816], [2.61, 1.12, 22.868], [2.298, 9.093, 17.383], [4.362, 2.27, 22.448], [6.917, 5.248, 17.1], [4.51, 6.972, 19.022], [2.607, 6.373, 22.876], [0.859, 3.523, 20.869], [9.61, 8.813, 22.817], [2.548, 10.252, 12.653], [9.059, 2.231, 15.183], [4.181, 1.573, 18.949], [6.114, 1.119, 22.871], [3.578, 3.975, 15.514], [7.494, 3.003, 17.761], [0.75, 10.34, 17.308], [7.688, 6.23, 18.79], [10.431, 0.238, 14.181], [0.857, 6.048, 21.061], [4.357, 7.523, 22.446], [4.326, 1.905, 15.244], [9.61, 10.181, 21.339], [5.843, 9.934, 17.062], [10.527, 6.016, 17.57], [7.818, 10.672, 17.062], [7.676, 3.883, 15.641], [8.466, 4.15, 13.601], [9.607, 6.371, 22.878], [0.859, 2.266, 22.449], [6.111, 10.184, 21.343], [4.362, 6.044, 17.273], [6.109, 6.375, 22.875], [10.286, 2.098, 17.374], [6.363, 7.685, 18.787], [5.39, 10.534, 15.126], [7.862, 0.798, 21.05], [6.109, 3.562, 22.823], [9.61, 3.558, 22.831], [2.609, 10.187, 21.339], [2.606, 8.814, 22.812], [0.859, 8.774, 20.859], [7.86, 7.52, 22.448], [0.859, 0.801, 21.053], [9.609, 4.93, 21.356], [7.869, 3.521, 20.87], [6.106, 8.816, 22.818], [4.653, 7.688, 14.687], [4.36, 8.775, 20.859], [9.544, 4.83, 16.157], [9.673, 0.359, 16.095], [2.918, 5.469, 19.273], [6.834, 5.61, 14.59], [3.229, 4.365, 17.672], [2.606, 10.521, 19.178], [7.864, 8.77, 20.861], [4.359, 6.048, 21.062], [3.796, 2.074, 13.298], [4.363, 0.801, 21.055], [6.11, 4.936, 21.353], [2.611, 3.561, 22.823], [6.03, 5.113, 19.316], [9.568, 5.388, 19.173], [9.595, 0.455, 19.341], [0.858, 7.522, 22.445], [7.957, 10.144, 13.489], [0.357, 3.294, 15.776], [9.608, 1.114, 22.869], [6.007, 0.425, 19.038], [7.862, 6.047, 21.062], [2.607, 4.934, 21.352], [4.361, 3.523, 20.866], [1.318, 4.499, 17.089], [9.522, 8.903, 13.587], [1.553, 1.247, 13.469], [8.774, 7.028, 13.473], [5.771, 6.58, 15.928], [9.442, 8.894, 15.594], [2.458, 2.595, 18.643], [6.296, 3.991, 18.066], [7.889, 1.376, 18.768], [4.205, 0.793, 17.104], [8.586, 1.69, 13.164], [6.24, 9.137, 13.921], [4.893, 3.215, 17.986], [6.064, 2.785, 15.236], [1.955, 1.807, 15.362], [4.261, 8.666, 17.81], [8.362, 8.153, 16.334], [8.844, 7.211, 17.435], [1.41, 7.453, 17.818]]}, "run_times": ["melt and quench of 2 cells with the learned potential PET-MAD, 64 runs (163 atoms): 2,626 to 5,977 s each on 4 vCPUs (AMD EPYC, Intel Xeon).", "r²SCAN relaxation, 128 runs (163 atoms): 97 to 1,027 s each on 16 vCPUs (AMD EPYC, Intel Xeon).", "HSE06 single point, 4 runs (163 atoms): 608 to 987 s each on 16 vCPUs (AMD EPYC, Intel Xeon)."]}